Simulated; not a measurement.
{"formula": "Cu2MgF6", "space_group": "Pnnm", "property": "a calculation that gave no result", "of": {"calculation": "magnetocrystalline anisotropy", "settings": {"functional": "r2SCAN", "self-consistent": false}}, "method": {"name": "magnetocrystalline anisotropy, for the crystal as relaxed in r²SCAN+U (U = 3 eV on Cu)", "program": "dft"}, "notes": ["The remaining notes are on the crystal's structure and ground state.", "In our tests on five chlorides and bromides, the gap in r²SCAN with a U was up to 1.5 eV too narrow. We have tested no fluoride, whose gap may be several eV too narrow.", "r²SCAN+U can choose the wrong magnetic order, or give one to a crystal that really has none."], "structure": {"cell": {"a": 4.575, "b": 5.538, "c": 8.388}, "sites": [["Cu", "4e", 0, 0, 0.1809], ["Mg", "2c", 0, 0.5, 0], ["F", "4g", 0.1873, 0.1678, 0], ["F", "8h", 0.25, 0.1418, 0.3338]], "relaxed_in": "r²SCAN+U (U = 3 eV on Cu)", "starting_structure": "a calculated one from the Alexandria database"}, "ground_state": {"method": "r²SCAN+U", "program": "dft", "energy_above_hull_meV_per_atom": 46, "magnetic_order": "antiferromagnetic"}, "notes_on_the_results": {"notes": ["The anisotropy is not settled, since second variation couldn't be solved, and self-consistent runs alone aren't made for an order of so low a symmetry. The finest k-mesh has 48 points, with a smearing of 0.05 eV."]}, "run_times": {"this_calculation": ["r²SCAN single point with force-theorem magnetic anisotropy, stopped by an error (18 atoms, 48 k-points, spin-polarised): 43 s on 16 vCPUs (AMD EPYC).", "r²SCAN single point (18 atoms, 48 k-points, spin-polarised): 58 s on 4 vCPUs (AMD EPYC).", "pymatgen, Ewald sums of magnetic dipoles: 1 s on 4 vCPUs (AMD EPYC).", "Together these used 15 vCPU-minutes."]}}